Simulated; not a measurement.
{"formula": "Tl4HgI6", "space_group": "P4/mnc", "property": "electronic permittivity and Born charges", "method": {"name": "HSE06 perturbation theory, with the ions held, on the structure from r²SCAN+rVV10", "program": "dft", "known_error": "In our tests of HSE06 on 19 crystals without moments, the electronic permittivity was typically 2% from the measured one, and at worst 35% too low."}, "notes": ["The indices and the reflectance, at normal incidence, hold well below the gap and above the vibrations, and the polarisability is by Clausius and Mossotti's relation. A single permittivity is a mean over directions, and the single index and the reflectance follow from the mean electronic permittivity. The principal indices are listed lowest first, and the birefringence is their spread.", "Tensors have x along a and y in the plane of a and b, and a Born tensor is that of the atom at its site's listed position, with a row for each direction of the field. An element's sites are numbered in the structure's order.", "The structure's stability wasn't tested in HSE06.", "The values leave out spin–orbit coupling.", "The remaining notes are on the crystal's structure and ground state.", "Without spin–orbit coupling, the gap in r²SCAN+rVV10 of a halide of Tl or Pb is typically about 10% too narrow."], "caution": "Some of these results are doubtful; see the notes after them.", "values": {"electronic_permittivity": 6.21, "refractive_index": 2.49, "principal_refractive_indices": [2.459, 2.459, 2.557], "birefringence": 0.098, "reflectance_below_the_gap": 0.183, "electronic_polarisability_Å3_per_formula_unit": 61.2, "electronic_permittivity_tensor": [[6.05, 0, 0], [0, 6.05, 0], [0, 0, 6.54]], "born_charges_e": [{"site": "Tl", "mean": 2.15, "tensor": [[2.15, -0.03, 0.18], [-0.03, 2.15, -0.18], [0.29, -0.29, 2.13]]}, {"site": "Hg", "mean": 2.54, "tensor": [[2.48, -0.04, 0], [0.04, 2.48, 0], [0, 0, 2.67]]}, {"site": "I1", "mean": -1.42, "tensor": [[-1.5, 0.04, 0], [-0.04, -1.5, 0], [0, 0, -1.28]]}, {"site": "I2", "mean": -2.07, "tensor": [[-1.94, 0.18, 0], [0.14, -2.1, 0], [0, 0, -2.16]]}]}, "structure": {"cell": {"a": 9.321, "c": 9.296}, "sites": [["Tl", "8g", 0.1458, 0.6458, 0.25], ["Hg", "2a", 0, 0, 0], ["I", "4e", 0, 0, 0.2917], ["I", "8h", 0.1444, 0.327, 0]], "relaxed_in": "r²SCAN+rVV10", "starting_structure": "a measured one from the Crystallography Open Database"}, "ground_state": {"method": "r²SCAN+rVV10", "program": "dft", "energy_above_hull_meV_per_atom": 0, "magnetic_order": "none"}, "notes_on_the_results": {"notes": ["Those differ slightly, which adds to the error of any difference between the runs, and can by itself fail a check.", "The field's k-mesh was a little too coarse. So HSE06's response is corrected by two thirds of the change that r²SCAN shows from that mesh to a converged one, since HSE06's electronic permittivity changed by about that share in our tests. Uncorrected, the mean electronic permittivity is 6.19.", "Where the gap without exact exchange is narrow or closed, as it is here, HSE06's electronic permittivity can be far off.", "The remaining notes are on the crystal's structure and ground state.", "The crystal's relaxation began in space group P4nc with 22 atoms in the primitive cell, and ended within 0.03 Å of the higher symmetry of space group P4/mnc."]}, "run_times": {"this_property": ["HSE06 single point (22 atoms, 3×3×3 k-mesh): 76 s on 16 vCPUs (AMD EPYC).", "HSE06 DFPT permittivity and Born charges with their ground state (22 atoms, 3×3×3 k-mesh): 3.8 h on 32 vCPUs (Intel Xeon).", "r²SCAN DFPT permittivity and Born charges with their ground state (22 atoms, 3×3×3 k-mesh): 3.3 min on 16 vCPUs (AMD EPYC).", "r²SCAN DFPT permittivity and Born charges with their ground state (22 atoms, 36 k-points, further k-points of its own for the field's response): 94 s on 16 vCPUs (AMD EPYC).", "Together these used 125 vCPU-hours."]}}